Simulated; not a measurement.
{"formula": "SrSnO3", "space_group": "Imma", "property": "Mössbauer parameters", "of": {"nucleus": "119Sn"}, "method": {"name": "r²SCAN", "program": "dft", "known_error": "In our tests its isomer shifts missed 27 measured ones by 0.12 mm/s on average, and its splittings were typically a quarter off, and too large for tin(II)."}, "notes": ["The parameters are for atoms at rest. The splitting has the sign of eQVzz, for the excited nucleus's tabulated quadrupole moment Q of −132 mb (Stone, IAEA, INDC(NDS)-0833, 2021).", "The isomer shift is against CaSnO₃ or SnO₂, from the density at the nucleus by a straight line that is fitted to measured shifts. How well it ranks similar crystals hasn't been tested.", "Spin–orbit coupling is left out, which can move the gradients at and beside Sn. In our tests it moved some heavy elements' by next to nothing, and Bi's in Bi₂Se₃ by over half.", "The remaining notes are on the crystal's structure and ground state.", "The gap in r²SCAN is typically 20 to 30% too narrow, by our tests."], "structure": {"cell": {"a": 5.717, "b": 8.05, "c": 5.763}, "sites": [["Sr", "4e", 0, 0.25, 0.4927], ["Sn", "4a", 0, 0, 0], ["O", "4e", 0, 0.25, 0.9267], ["O", "8g", 0.25, 0.0402, 0.25]], "relaxed_in": "r²SCAN", "starting_structure": "a calculated one from the Materials Project"}, "values": {"sites": {"Sn": {"isomer_shift_mm_per_s": 0.02, "quadrupole_splitting_mm_per_s": -0.08, "Vzz_1e21_V_per_m2": 0.92, "asymmetry": 0.67, "Vzz_axis": "along a"}}}, "ground_state": {"method": "r²SCAN", "program": "dft", "energy_above_hull_meV_per_atom": 0, "magnetic_order": "none"}, "notes_on_the_results": {"notes": ["By Löwdin's projections, Sn's valence shell holds 0.74 s and 1.50 p electrons, of which the p orbital along the axis of Vzz holds 0.50 electrons, and the two across it 0.50 each on average. These counts move charge from anions to cations, so they compare only between sites with like neighbours, and to about 0.03 electron. So small an imbalance says little about the gradient. In a few test crystals an s electron was worth about +3.6 mm/s of shift, and a p electron −0.4."]}, "run_times": {"this_property": ["r²SCAN single point with electric field gradients (10 atoms, 300 k-points): 22 s on 4 vCPUs (Intel Xeon).", "r²SCAN single point (10 atoms, 300 k-points): 8 s on 4 vCPUs (AMD EPYC).", "Together these used 2.0 vCPU-minutes."]}}